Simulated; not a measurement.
{"material": "Fm-3m ZrB₁₂(110) on P-6m2 WC(10-10)", "family": "joints between two conductors", "design": {"substrate": "WC", "film": "ZrB12", "fit": 1}, "method": "One abrupt interface between two stoichiometric slabs in vacuum, at 0 K, with the film strained to the substrate. Indices are on the axes of each space group's standard setting. Each crystal was relaxed beforehand in r²SCAN+rVV10 in VASP. The learned potential PET-MAD ranked its faces and endings, and with D3 chose the arrangement, and but for magnetic metals and some other magnets set the film's thinning and inner displacements and each slab's far face, which DFT holds as they are. r²SCAN+rVV10 in our DFT code (PAW, 480 eV, dipole correction) relaxed up to 6 Å on each side of the interface, and the same atoms of each slab alone, for up to three pairs of endings. The values are those of the pair with the highest work of separation less the cost of its two cuts, which is the potential's less what the bare slabs gain in DFT.", "check_against_measurements": {"summary": "The works were compared with published values for 30 pairs. The 6 pairs of solid elements, whose values rest on estimated surface energies, were 0.27 J/m² off (root mean square), but the 24 of a metal on a carbide, nitride or boride, mostly measured as liquid drops and then raised by 28% (the median by which the solid metals' calculated surface energies exceed their liquids' measured surface tensions), were 1.3 J/m² too high on average, and their differences hardly beat predicting none (1.15 against 1.26 J/m²). The work functions of 41 faces, nearly all of elements, were 0.31 eV off, and 0.11 eV too low on average. Works between other compounds, and the distance, are unchecked. About a fifth of the library was added after this comparison: most of its magnets, ordered alloys and semimetals, every crystal of over 24 atoms, and those with Pr, Nd or a noble gas.", "properties": {"work of separation": {"bar": "missed, with an error in a change of 1.18 J/m², against a bar of 0.45 and 1.44 for predicting no change", "least_change_taken_as_resolved": "1.45 J/m²"}, "contact potential": {"bar": "missed, with an error in a change of 0.41 eV, against a bar of 0.30 and 0.82 for predicting no change", "least_change_taken_as_resolved": "0.45 eV"}}}, "warnings": ["Nothing tests how far the two crystals would react in time, or whether this interface could be grown. Other faces, endings or oxygen contents can give very different values."], "substrate": {"formula": "WC", "space_group": "P-6m2", "lattice_lengths_A": [2.905, 2.905, 2.833], "face": "(10-10)", "cells_in_the_ending": 1, "outer_planes_before_relaxing": "C, W at 0.8 Å, C at 2.5 Å", "on_the_relaxed_bare_face": "each element's outermost atom lies at a depth of 0.0 Å for C and 0.6 Å for W", "bare_work_function_eV": 5.47}, "film": {"formula": "ZrB12", "space_group": "Fm-3m", "lattice_lengths_A": [7.388, 7.388, 7.388], "face": "(110)", "cells_in_the_ending": 1, "outer_planes_before_relaxing": "B₅, B₅ at 0.9 Å, ZrB₂ at 1.8 Å, B₅ at 2.6 Å", "on_the_relaxed_bare_face": "each element's outermost atom lies at a depth of 0.0 Å for B and 1.8 Å for Zr", "note": "The lattice lengths are the unstrained crystal's, and the bare levels the strained film's.", "bare_work_function_eV": 5.2}, "fit": "2 cells of ZrB₁₂(110) on 9 of WC(10-10), with [1-12] along [1-210], in 74.1 Å² and 194 atoms; the film is strained by −0.4% and −3.7% in the plane and +0.7% along its normal", "values": {"work_of_separation_J_per_m2": 4.46, "shortest_distance_across_A": 1.58, "contact_potential_eV": -0.28}, "standard_errors": {}, "definitions": {"work_of_separation_J_per_m2": "The energy to part the interface into two relaxed slabs, with the film still strained.", "shortest_distance_across_A": "The shortest distance between an atom of the substrate and one of the film.", "contact_potential_eV": "The film's work function less the substrate's, on the bare faces that join."}, "search": ["the learned potential PET-MAD, with D3's dispersion, relaxed 30 placings of 3 pairs of endings, and has a work of separation of 4.18 J/m² for this one", "WC ends, before relaxing and in one cell of its face, in C, W at 0.8 Å, C at 2.5 Å", "ZrB₁₂ ends, before relaxing and in one cell of its face, in B₅, B₅ at 0.9 Å, ZrB₂ at 1.8 Å, B₅ at 2.6 Å"], "other_endings": ["in the same DFT with ZrB₁₂ ending in B₅, ZrB₂ at 0.9 Å, B₅ at 1.8 Å, B₅ at 2.6 Å, which ranks 0.16 J/m² behind: contact potential −0.58 eV and work of separation 4.30 J/m², with a bare work function of 4.89 eV for ZrB₁₂ and B–C nearest across (its joined cell's furthest atom, of B, moved 0.72 Å; less sure, for a rearranged bare slab)", "in the same DFT with ZrB₁₂ ending in ZrB₂, B₅ at 0.9 Å, B₅ at 1.7 Å, ZrB₂ at 2.6 Å, which ranks 1.14 J/m² behind: contact potential −1.46 eV and work of separation 3.71 J/m², with a bare work function of 4.01 eV for ZrB₁₂ and B–C nearest across (its joined cell's furthest atom, of B, moved 0.55 Å)"], "bonding": "shortest distance across 1.58 Å (B–C, the film's atom first); contacts within 1.17 times their covalent radii and 0.7 Å of both atoms' shortest: B–C 13.5 per nm² at 1.58–1.80 Å", "structure": {"cell_A": [[0.0, 8.715, 0.0], [-8.499, -2.905, 0.0], [0.0, 0.0, 35.84]], "symbols": "W C W C W C W C W C W C W C W C W C W C W C W C W C W C W C W C W C W C W C W C W C W C W C W C W C W C W C W C W C W C W C W C W C W C W C W C W C W C W C W C W C W C W C W C W C Zr B B B B B B B B B B B B Zr B B B B B B B B B B B B Zr B B B B B B B B B B B B Zr B B B B B B B B B B B B Zr B B B B B B B B B B B B Zr B B B B B B B B B B B B Zr B B B B B B B B B B B B Zr B B B B B B B B B B B B", "substrate_atoms": 90, "positions_from_the_learned_potential_A": [[-5.67, -0.0, 7.07], [-4.25, 1.45, 7.79], [-5.67, 1.45, 9.5], [-4.25, -0.0, 10.35], [-5.67, 0.0, 12.03], [-4.25, 1.45, 12.87], [-5.66, 1.45, 14.54], [-4.24, 0.0, 15.4], [-5.65, -0.05, 17.07], [-4.29, 1.47, 17.88], [-5.67, 2.9, 7.07], [-4.25, 4.36, 7.79], [-5.67, 4.36, 9.5], [-4.25, 2.9, 10.35], [-5.67, 2.9, 12.03], [-4.25, 4.36, 12.87], [-5.66, 4.36, 14.54], [-4.25, 2.91, 15.37], [-5.67, 2.86, 17.02], [-4.28, 4.38, 17.83], [-5.67, 5.81, 7.07], [-4.25, -1.45, 7.79], [-5.67, -1.45, 9.5], [-4.25, 5.81, 10.35], [-5.67, 5.81, 12.03], [-4.25, -1.45, 12.87], [-5.65, -1.45, 14.54], [-4.24, 5.82, 15.39], [-5.68, 5.77, 17.04], [-4.18, -1.41, 17.99], [-2.84, -0.0, 7.07], [-1.42, 1.45, 7.79], [-2.83, 1.45, 9.5], [-1.42, -0.0, 10.35], [-2.83, 0.0, 12.03], [-1.42, 1.45, 12.87], [-2.83, 1.45, 14.55], [-1.42, 0.01, 15.37], [-2.81, 0.05, 17.09], [-1.37, 1.48, 17.88], [-2.84, 2.9, 7.07], [-1.42, 4.36, 7.79], [-2.83, 4.36, 9.5], [-1.42, 2.9, 10.35], [-2.83, 2.9, 12.03], [-1.42, 4.36, 12.87], [-2.83, 4.36, 14.56], [-1.42, 2.91, 15.4], [-2.84, 2.92, 17.11], [-1.54, 4.35, 18.01], [-2.84, 5.81, 7.07], [-1.42, 7.26, 7.79], [-2.83, 7.26, 9.5], [-1.42, 5.81, 10.35], [-2.83, 5.81, 12.03], [-1.42, 7.26, 12.87], [-2.83, 7.26, 14.56], [-1.42, 5.81, 15.42], [-2.85, 5.86, 17.12], [-1.38, 7.36, 17.87], [-0.0, -0.0, 7.07], [-7.09, -1.45, 7.79], [-0.0, 1.45, 9.5], [-7.09, 5.81, 10.35], [0.0, 0.0, 12.03], [-7.08, -1.45, 12.87], [-0.0, 1.45, 14.54], [-7.08, 5.8, 15.35], [-8.48, 5.8, 17.01], [-7.06, -1.47, 17.67], [-0.0, 2.9, 7.07], [-7.09, 1.45, 7.79], [-0.0, 4.36, 9.5], [-7.09, -0.0, 10.35], [0.0, 2.9, 12.03], [-7.08, 1.45, 12.87], [-0.0, 4.36, 14.56], [-7.08, -0.01, 15.37], [-8.47, -0.05, 17.05], [-7.13, 1.38, 17.8], [-0.0, 5.81, 7.07], [-7.09, 4.36, 7.79], [-0.0, 7.26, 9.5], [-7.09, 2.9, 10.35], [0.0, 5.81, 12.03], [-7.08, 4.36, 12.87], [-0.0, 7.26, 14.55], [-7.1, 2.89, 15.38], [-0.02, 5.78, 17.12], [-7.04, 4.31, 17.77], [-7.01, 3.23, 28.65], [-3.4, 5.06, 28.77], [-2.02, 4.25, 28.7], [-5.22, 2.02, 28.04], [-2.21, 2.65, 28.22], [-3.64, 6.58, 28.08], [-0.52, 4.87, 28.32], [-4.91, 4.87, 28.14], [-3.63, 2.18, 27.36], [-2.21, 7.02, 27.17], [-0.57, 6.32, 27.38], [-4.88, 3.44, 27.18], [-5.27, 6.44, 27.28], [-2.98, 4.79, 26.13], [-3.52, 0.83, 26.3], [-6.38, 2.81, 26.38], [-5.12, 6.3, 25.56], [-2.23, 7.18, 25.42], [-3.6, 2.35, 25.48], [-5.01, 3.37, 25.44], [-0.79, 6.21, 25.53], [-3.64, 6.73, 24.62], [-2.25, 2.84, 24.61], [-5.04, 4.8, 24.62], [-0.81, 4.84, 24.61], [-5.04, 1.87, 24.56], [-7.01, 3.3, 23.9], [-3.64, 5.3, 23.7], [-2.28, 4.34, 23.78], [-5.04, 1.97, 22.87], [-2.2, 2.96, 22.78], [-3.63, 6.85, 22.86], [-0.97, 4.72, 22.76], [-5.09, 4.8, 22.83], [-3.57, 2.36, 21.99], [-2.24, 7.49, 22.08], [-1.09, 6.17, 21.91], [-4.95, 3.43, 21.89], [-5.08, 6.28, 21.92], [-3.08, 4.92, 21.34], [-3.57, 1.02, 20.73], [-6.53, 2.91, 21.34], [-5.15, 6.21, 20.23], [-2.3, 6.99, 20.41], [-3.61, 2.81, 20.3], [-5.39, 3.27, 20.08], [-0.69, 6.26, 20.23], [-3.68, 6.53, 19.39], [-2.07, 3.42, 19.43], [-4.84, 4.78, 19.23], [-0.84, 4.78, 19.42], [-4.64, 1.76, 19.4], [-2.76, 0.33, 28.65], [-7.65, -0.75, 28.77], [-6.27, -1.56, 28.7], [-0.97, 7.83, 28.04], [-6.46, 5.55, 28.22], [-7.88, 0.77, 28.08], [-4.77, -0.94, 28.32], [-0.66, 1.97, 28.14], [-7.88, 5.08, 27.36], [-6.46, 1.21, 27.17], [-4.82, 0.51, 27.38], [-0.64, 0.53, 27.18], [-1.02, 3.53, 27.28], [-7.23, -1.02, 26.13], [-7.77, 3.74, 26.3], [-2.13, -0.09, 26.38], [-0.87, 3.4, 25.56], [-6.48, 1.37, 25.42], [-7.84, 5.26, 25.48], [-0.76, 0.46, 25.44], [-5.04, 0.4, 25.53], [-7.89, 0.92, 24.62], [-6.5, 5.74, 24.61], [-0.79, 1.89, 24.62], [-5.06, -0.97, 24.61], [-0.79, 7.68, 24.56], [-2.98, 0.44, 23.94], [-7.93, -0.55, 23.62], [-6.51, -1.44, 23.68], [-0.64, 7.54, 22.84], [-6.56, 5.8, 22.77], [-7.86, 1.01, 22.87], [-5.05, -0.92, 22.84], [-0.94, 1.77, 22.88], [-7.98, 5.48, 21.79], [-6.44, 1.37, 22.03], [-4.9, 0.5, 21.99], [-1.1, 0.31, 22.05], [-0.63, 3.21, 21.92], [-7.0, -0.9, 21.23], [-8.0, 3.76, 21.48], [-2.2, -0.02, 20.69], [-0.5, 3.26, 20.18], [-6.35, 1.61, 20.21], [-7.99, 4.82, 20.15], [-0.53, 0.43, 20.34], [-5.1, 0.37, 20.26], [-7.68, 1.21, 19.27], [-6.59, 4.63, 19.26], [-0.8, 1.82, 19.3], [-5.07, -1.06, 19.36], [-1.13, 7.73, 19.42]], "relaxed_positions_A": [[-5.67, -0.0, 7.07], [-4.25, 1.45, 7.79], [-5.67, 1.45, 9.5], [-4.25, -0.0, 10.35], [-5.67, 0.0, 12.03], [-4.25, 1.45, 12.87], [-5.66, 1.45, 14.54], [-4.24, -0.0, 15.4], [-5.68, -0.04, 17.05], [-4.29, 1.48, 17.82], [-5.67, 2.9, 7.07], [-4.25, 4.36, 7.79], [-5.67, 4.36, 9.5], [-4.25, 2.9, 10.35], [-5.67, 2.9, 12.03], [-4.25, 4.36, 12.87], [-5.67, 4.36, 14.53], [-4.25, 2.9, 15.37], [-5.67, 2.87, 17.01], [-4.29, 4.37, 17.75], [-5.67, 5.81, 7.07], [-4.25, -1.45, 7.79], [-5.67, -1.45, 9.5], [-4.25, 5.81, 10.35], [-5.67, 5.81, 12.03], [-4.25, -1.45, 12.87], [-5.66, -1.45, 14.53], [-4.24, 5.82, 15.37], [-5.68, 5.77, 16.99], [-4.2, -1.43, 17.96], [-2.84, -0.0, 7.07], [-1.42, 1.45, 7.79], [-2.83, 1.45, 9.5], [-1.42, -0.0, 10.35], [-2.83, 0.0, 12.03], [-1.42, 1.45, 12.87], [-2.83, 1.46, 14.55], [-1.41, 0.01, 15.38], [-2.82, 0.04, 17.07], [-1.37, 1.49, 17.82], [-2.84, 2.9, 7.07], [-1.42, 4.36, 7.79], [-2.83, 4.36, 9.5], [-1.42, 2.9, 10.35], [-2.83, 2.9, 12.03], [-1.42, 4.36, 12.87], [-2.83, 4.36, 14.55], [-1.42, 2.91, 15.39], [-2.84, 2.92, 17.07], [-1.53, 4.35, 17.95], [-2.84, 5.81, 7.07], [-1.42, 7.26, 7.79], [-2.83, 7.26, 9.5], [-1.42, 5.81, 10.35], [-2.83, 5.81, 12.03], [-1.42, 7.26, 12.87], [-2.83, 7.26, 14.55], [-1.42, 5.81, 15.41], [-2.85, 5.85, 17.08], [-1.39, 7.37, 17.82], [-0.0, -0.0, 7.07], [-7.09, -1.45, 7.79], [-0.0, 1.45, 9.5], [-7.09, 5.81, 10.35], [0.0, 0.0, 12.03], [-7.08, -1.45, 12.87], [-0.0, 1.45, 14.53], [-7.08, 5.81, 15.34], [-8.47, 5.82, 17.01], [-7.04, -1.48, 17.68], [-0.0, 2.9, 7.07], [-7.09, 1.45, 7.79], [-0.0, 4.36, 9.5], [-7.09, -0.0, 10.35], [0.0, 2.9, 12.03], [-7.08, 1.45, 12.87], [-0.0, 4.36, 14.55], [-7.07, -0.01, 15.36], [-8.48, -0.04, 17.01], [-7.15, 1.4, 17.78], [-0.0, 5.81, 7.07], [-7.09, 4.36, 7.79], [-0.0, 7.26, 9.5], [-7.09, 2.9, 10.35], [0.0, 5.81, 12.03], [-7.08, 4.36, 12.87], [-0.01, 7.26, 14.54], [-7.1, 2.9, 15.39], [-0.02, 5.79, 17.09], [-7.03, 4.33, 17.76], [-7.0, 3.23, 28.64], [-3.39, 5.05, 28.76], [-2.01, 4.24, 28.69], [-5.21, 2.01, 28.04], [-2.2, 2.64, 28.21], [-3.63, 6.57, 28.07], [-0.52, 4.86, 28.31], [-4.9, 4.87, 28.13], [-3.63, 2.17, 27.35], [-2.2, 7.01, 27.16], [-0.56, 6.31, 27.38], [-4.88, 3.43, 27.17], [-5.27, 6.43, 27.28], [-2.98, 4.78, 26.12], [-3.52, 0.83, 26.29], [-6.37, 2.81, 26.38], [-5.11, 6.29, 25.55], [-2.22, 7.17, 25.42], [-3.59, 2.35, 25.47], [-5.0, 3.36, 25.43], [-0.79, 6.2, 25.52], [-3.63, 6.72, 24.62], [-2.24, 2.83, 24.6], [-5.03, 4.79, 24.61], [-0.8, 4.83, 24.6], [-5.03, 1.87, 24.55], [-7.02, 3.29, 23.85], [-3.64, 5.29, 23.69], [-2.28, 4.35, 23.77], [-4.94, 1.89, 22.87], [-2.17, 2.99, 22.76], [-3.66, 6.84, 22.84], [-0.98, 4.69, 22.72], [-5.12, 4.79, 22.84], [-3.55, 2.42, 21.94], [-2.27, 7.45, 22.05], [-1.08, 6.16, 21.86], [-5.03, 3.39, 21.96], [-5.1, 6.25, 21.89], [-3.12, 4.87, 21.31], [-3.57, 1.0, 20.7], [-6.54, 2.95, 21.19], [-5.27, 6.16, 20.16], [-2.33, 6.96, 20.36], [-3.47, 2.71, 20.2], [-5.22, 3.3, 20.11], [-0.71, 6.25, 20.16], [-3.74, 6.46, 19.36], [-2.0, 3.42, 19.41], [-4.78, 4.76, 19.19], [-0.84, 4.77, 19.37], [-4.59, 1.73, 19.36], [-2.75, 0.32, 28.64], [-7.64, -0.76, 28.76], [-6.26, -1.57, 28.69], [-0.96, 7.82, 28.04], [-6.45, 5.54, 28.21], [-7.88, 0.76, 28.07], [-4.76, -0.95, 28.31], [-0.65, 1.96, 28.13], [-7.88, 5.08, 27.35], [-6.45, 1.2, 27.16], [-4.81, 0.5, 27.38], [-0.63, 0.53, 27.17], [-1.02, 3.53, 27.28], [-7.22, -1.03, 26.12], [-7.77, 3.73, 26.29], [-2.12, -0.1, 26.38], [-0.86, 3.39, 25.55], [-6.47, 1.36, 25.42], [-7.84, 5.25, 25.47], [-0.76, 0.46, 25.43], [-5.04, 0.39, 25.52], [-7.88, 0.91, 24.62], [-6.49, 5.74, 24.6], [-0.78, 1.89, 24.61], [-5.05, -0.98, 24.6], [-0.78, 7.68, 24.55], [-2.96, 0.44, 23.91], [-7.92, -0.54, 23.61], [-6.52, -1.44, 23.69], [-0.68, 7.54, 22.82], [-6.57, 5.81, 22.76], [-7.84, 1.02, 22.84], [-5.09, -0.94, 22.81], [-0.92, 1.78, 22.85], [-8.0, 5.47, 21.78], [-6.41, 1.45, 22.01], [-4.95, 0.46, 21.93], [-1.1, 0.31, 22.03], [-0.62, 3.2, 21.88], [-7.03, -0.92, 21.22], [-8.0, 3.77, 21.37], [-2.23, -0.05, 20.68], [-0.43, 3.26, 20.12], [-6.3, 1.61, 20.17], [-8.0, 4.89, 20.09], [-0.59, 0.44, 20.31], [-5.09, 0.35, 20.2], [-7.65, 1.18, 19.26], [-6.55, 4.78, 19.21], [-0.88, 1.83, 19.29], [-5.1, -1.1, 19.33], [-1.18, 7.72, 19.38]], "largest_force_eV_per_A": 0.066}, "run_times": ["structure search with the learned potential PET-MAD and D3 (194 atoms): 514 s on 16 vCPUs (AMD EPYC).", "r²SCAN+rVV10 relaxation of a slab in our DFT code, 8 runs (90 to 194 atoms): 72 to 647 s each on 16 vCPUs (Intel Xeon).", "r²SCAN+rVV10 single point of a slab in our DFT code, 7 runs (90 to 194 atoms): 49 to 347 s each on 16 vCPUs (Intel Xeon)."]}